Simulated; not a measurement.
{"formula": "Cs2Mn3Te4", "space_group": "Ibam", "property": "band gap", "method": {"name": "HSE06, without phonons or spin–orbit coupling, but for the values that name the coupling", "program": "dft", "known_error": "In our tests on eight chalcogenides of divalent manganese, HSE06 missed the measured gap by 0.3 eV on average, and was about 1 eV too narrow in the one oxide."}, "notes": ["HSE06's band edges were sought on its k-mesh, at points where the ground state's bands lie at or near their edges, and where its own levels pointed to a narrower gap. So a place that symmetry doesn't fix is usually taken from those bands, and is only rough.", "Excitations within a partly filled d shell can absorb light far below this gap.", "That is with the moments along c, and is only an estimate, since a magnet's band edges may be other states in the two methods.", "Coordinates of k are in the reciprocal axes of the conventional cell.", "The remaining notes are on the crystal's structure and ground state.", "r²SCAN+rVV10 can choose the wrong magnetic order, or give one to a crystal that really has none."], "values": {"band_gap_eV": 2.82, "gap_type": "indirect", "valence_top_at": "near k = (0, 0.24, 0)", "conduction_bottom_at": "zone-boundary point k = (0, 0, 1)", "least_direct_gap_eV": 2.89, "least_direct_gap_at": "Γ", "band_gap_with_spin_orbit_eV": 2.69}, "structure": {"cell": {"a": 6.39, "b": 12.702, "c": 15.402}, "sites": [["Cs", "8j", 0.2381, 0.3772, 0], ["Mn", "4a", 0, 0, 0.25], ["Mn", "8g", 0, 0.2552, 0.25], ["Te", "16k", 0.2376, 0.1286, 0.148]], "relaxed_in": "r²SCAN+rVV10", "starting_structure": "a measured one from the Crystallography Open Database"}, "ground_state": {"method": "r²SCAN+rVV10", "program": "dft", "energy_above_hull_meV_per_atom": 0, "band_gap_eV": 2.01, "band_gap_with_spin_orbit_eV": 1.87, "magnetic_order": "antiferromagnetic"}, "notes_on_the_results": {"notes": ["The gap with spin–orbit coupling is HSE06's, less the 0.13 eV that the coupling takes from the gap in r²SCAN+rVV10 on this structure."]}, "run_times": {"this_property": ["HSE06 single point with band energies (18 atoms, 16 k-points, bands at 8 k-points, spin-polarised): 4.5 min on 16 vCPUs (AMD EPYC)."]}}